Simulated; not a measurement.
{"formula": "K2LiAlH6", "space_group": "R-3m", "property": "point defect", "of": {"defect": "Li on K's site", "site": ["K", "6c", 0, 0, 0.2863]}, "method": {"name": "r²SCAN supercell at one k-point, searched from several starting structures in PBEsol, corrected for its size, and set against HSE06's band edges", "program": "VASP 6.6.1, with our DFT code for the band edges and the permittivity, and pydefect 0.10.1 for the correction"}, "notes": ["An electron that might trap itself beside it wasn't sought. This Li has no valence electron left to give once the defect's charge is 0, so at +2 the further holes are on the host's atoms. Only the nearest neighbours are listed, so longer bonds may be left out. HSE06 often makes so wide a gap too narrow, by a few tenths of an eV or, in the widest, by over 2 eV, so levels may lie further from one edge or both than is given, and one just inside the true gap may be missed. The edges' error also passes into the formation energies of charged states, and of those with a shallow or localised carrier.", "The remaining notes are on the crystal's structure and ground state.", "The gap in r²SCAN is typically 20 to 30% too narrow, by our tests."], "caution": "Some of these results are doubtful; see the notes after them.", "structure": {"cell": {"a": 5.564, "c": 27.142}, "sites": [["K", "6c", 0, 0, 0.127], ["K", "6c", 0, 0, 0.2863], ["Li", "6c", 0, 0, 0.4075], ["Al", "3a", 0, 0, 0], ["Al", "3b", 0, 0, 0.5], ["H", "18h", 0.1445, 0.8555, 0.4608], ["H", "18h", 0.1512, 0.8488, 0.0372]], "relaxed_in": "r²SCAN", "starting_structure": "a calculated one from the Materials Project"}, "values": {"host_band_gap_eV": 3.69, "stable_charges": [2, 0], "transition_levels": [{"charges": "+2/0", "above_valence_band_eV": null, "below_conduction_band_eV": null}], "formation_energy_with_fermi_level_at_valence_band_top_eV": {"+2": null, "0": 1.17, "-1": 5.17}, "formation_energy_with_fermi_level_in_mid_gap_eV": 1.17, "growth_for_these_energies": {"chemical_potentials_from_elements_at_0_K_eV": {"Li": -0.41, "K": -0.06}, "in_equilibrium_with": ["solid LiH from the Materials Project", "solid K₂Al₃ (structure by analogy)", "solid KH from the Materials Project"]}}, "ground_state": {"method": "r²SCAN", "program": "our DFT code", "energy_above_hull_meV_per_atom": 0, "magnetic_order": "none"}, "notes_on_the_results": {"notes": ["Charges from +2 to −2 were calculated, in a supercell of 60 atoms whose images lie 9.6 Å apart. There, at one mean-value k-point, away from Γ, VASP relaxed 21 defect structures with PBEsol, and then, with r²SCAN, the best at each charge that the defect held. A relaxation stops, often at its first step in the second functional, once it is predicted to gain under 4 meV more in the first or 8 meV in the second, and that gain is counted. One that runs out of steps may have up to 50 meV left. The size correction (after Kumagai and Oba) uses a static permittivity of 7.5 to 8.3 by axis. Of two sites it is on the one that is lowest at a charge of 0, by 0.15 eV in PBEsol. Its other charges were started only there, and on another site its levels may differ.", "Aligned by the mean electrostatic potential, HSE06's valence-band top lies 0.38 eV below r²SCAN's, and its conduction-band bottom 0.06 eV above r²SCAN's, whose gap is 3.25 eV with the supercell's settings. Unless it is said below, a deep level stays put while those edges move, so its depth changes by that edge's shift.", "No negative state was found to be stable in the gap (though the crossing (0/−1) lies only 0.30 eV inside the conduction band).", "At a charge of 0, it has 8 H at 2.02 to 3.03 Å and 2 Li at 2.80 Å, where K had 12 H at 2.80 to 2.88 Å and 4 Li at 3.29 Å (of which 2 Li are now 3.80 to 3.84 Å away and 4 H are now 3.57 to 3.72 Å away), and lies 1.0 Å off the site. At a charge of +2, it has 9 H at 1.96 to 2.90 Å and 2 Li at 2.66 to 2.75 Å, where K had 12 H at 2.80 to 2.88 Å and 4 Li at 3.29 Å (of which 2 Li are now 4.08 Å away and 3 H are now 3.10 to 3.82 Å away), and lies 1.2 Å off the site, and 2 H atoms have moved 2.3 Å towards the defect's site, and two H have formed a bond of 0.77 Å.", "By these energies the crystal can't form from H₂ at 1000 K and 1 bar (−0.71 eV for H), so the growth that needs the least of that gas is taken, whether or not it is the best.", "Not every starting structure settled in the search for a distortion that traps a hole at a charge of 0, so a lower state at a charge of +1 may have been missed.", "Where this defect's charge is +2, an atom has left its site, or a carrier lies some way off, so the defect has no clear centre. The size correction's point charge is then put at whichever of several places, among the defect's parts, makes the correction largest. One point charge describes so extended a defect only roughly, so that energy and its levels are less sure.", "These further numbers aren't settled. The distortion that traps the hole costs 1.64 eV, so that its light would peak at 1.98 eV.", "With the Fermi level at the valence-band top, the formation energy is 1.10 eV at a charge of +1 and 10.18 eV at −2. By these runs those charges are never stable, and in a larger cell the defect may not keep −2.", "With the Fermi level near enough to the valence-band top its energy may be below zero, and if so it would form until it had pushed the Fermi level back.", "At one or more charges, the potentials at the distant atoms, on which the correction for the supercell's size is aligned, disagree among themselves. So that correction is unusually uncertain there, and the values that it's likeliest to spoil aren't given."], "on_the_method": {"known_error": "This sort of defect wasn't checked systematically, but donors' levels deeper than 0.1 eV were 0.4 eV from measured ones on average, and anion vacancies' 0.6 eV; formation energies were 0.5 eV off for Schottky and Frenkel pairs, nearly all in halides, and a like calculation of neutral oxygen vacancies was 0.8 eV off."}}, "run_times": {"this_property": ["Our DFT code, r²SCAN single point (20 atoms, 32 k-points): 5 s on 4 vCPUs (AMD EPYC).", "Our DFT code, HSE06 single point with band energies (20 atoms, 25 k-points, bands at 1 k-point): 47 s on 16 vCPUs (AMD EPYC).", "Our DFT code, r²SCAN single point with band energies (20 atoms, 108 k-points, bands at 4 k-points): 7 s on 4 vCPUs (AMD EPYC).", "Our DFT code, r²SCAN DFPT Γ-point phonons, permittivity and Born charges with their ground state (20 atoms, 32 k-points, further k-points of its own for the field's response): 18 s on 16 vCPUs (AMD EPYC).", "pydefect, finite-size charge corrections, 25 runs: 2 to 3 s each on 4 vCPUs, summing to 57 s.", "Its runs, timed or not, include those on the perfect crystal, and any on an element, but not those behind its hull of competing phases."]}}